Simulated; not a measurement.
{"formula": "V4AuC2Sb", "space_group": "P-6m2", "property": "magnetic ordering temperature, exchange couplings and magnons", "method": {"name": "r²SCAN linear response, with a classical Monte Carlo", "program": "The DFT code and UppASD 6.0.2"}, "notes": ["The spins are turned slightly, with all the electrons free to relax, and the energy is mapped on E = −Σ J e·e over pairs of unit vectors, so a positive J favours parallel spins.", "The model leaves out anisotropy, which can hold a collinear order against a small gain.", "The Curie–Weiss temperature is much rougher than an ordering temperature, and can have the wrong sign where couplings compete.", "A coupling's neighbours are the number of such pairs that an atom of its first site has, on average.", "An element's sites are numbered as they come in the structure.", "The values leave out spin–orbit coupling."], "caution": "Some of these results are doubtful; see the notes after them.", "structure": {"cell": {"a": 3.077, "c": 12.682}, "sites": [["V", "2g", 0, 0, 0.3289], ["V", "2h", "1/3", "2/3", 0.1714], ["Au", "1a", 0, 0, 0], ["C", "2i", "2/3", "1/3", 0.2491], ["Sb", "1d", "1/3", "2/3", 0.5]], "relaxed_in": "r²SCAN", "starting_structure": "a calculated one from the Open Quantum Materials Database"}, "values": {"curie_temperature_K": null, "mean_field_temperature_K": null, "curie_weiss_temperature_K": 90, "model_keeps_the_order": false, "magnon_bandwidth_meV": null, "mean_spins_with_what_they_induce_μB": {"V1": 0.27}, "chief_couplings": [{"pair": "V1–V1", "distance_Å": 3.08, "neighbours": 6, "J_meV": 0.6}, {"pair": "V1–V1", "distance_Å": 4.34, "neighbours": 1, "J_meV": 10.6}, {"pair": "V1–V1", "distance_Å": 5.33, "neighbours": 6, "J_meV": 0.7}, {"pair": "V1–V1", "distance_Å": 5.33, "neighbours": 6, "J_meV": 0.2}, {"pair": "V1–V1", "distance_Å": 6.15, "neighbours": 6, "J_meV": 0.6}, {"pair": "V1–V1", "distance_Å": 7.53, "neighbours": 6, "J_meV": 0.29}, {"pair": "V1–V1", "distance_Å": 8.89, "neighbours": 6, "J_meV": -0.15}, {"pair": "V1–V1", "distance_Å": 9.23, "neighbours": 12, "J_meV": -0.1}, {"pair": "V1–V1", "distance_Å": 9.23, "neighbours": 6, "J_meV": 0.05}]}, "ground_state": {"method": "r²SCAN", "program": "dft", "energy_above_hull_meV_per_atom": 111, "magnetic_order": "ferromagnetic", "kind_of_order_is_decided_in_this_method": false}, "notes_on_the_results": {"notes": ["In this calculation it is a metal. The moment on V2 (0.18 μB) counts as induced, and not as a spin. Induced moments are by Hirshfeld's partitioning.", "All of one atom's couplings add up to: V1 +23.1 meV. The model fades them out between 12 and 24 Å, and each sum is of the faded ones, though the chief couplings are given whole.", "Cooled in UppASD, the model ends in another collinear order, 0.39 meV per spin below this order. That gain is 3.3% of the cooled state's energy. In that state the V1–V1 pairs at 8.89 Å that are parallel in this order have a mean cosine of −1.00, and the V1–V1 pairs at 9.90 Å that are parallel in this order have a mean cosine of −1.00.", "In a classical Monte Carlo (UppASD) the cooled state orders at 61 K, against 93 K in mean field. Since that state isn't the collinear order that was calculated, neither of its temperatures is given as a value. Moments this small change their size as they turn, which the model leaves out, so the temperatures may be wrong by a factor of two or more.", "The response is on a k-mesh of 1,024 points, with a smearing of 0.1 eV.", "A metal's distant couplings converge slowly. In our test on 142 metals of up to 16 atoms, by the force theorem, a k-mesh 1.5 times as fine, with the couplings faded out by 36 Å, changed the mean-field temperature by a median 1%. It changed those stiffnesses and magnon speeds that we would give as values by a median 3%, and one in ten by over 14%, and it reversed the order's stability against small turns in 9 of the metals.", "The remaining notes are on the crystal's structure and ground state.", "The magnetic order is undecided, since the lowest states are too close to rank with confidence. DFT often gives a metal weak moments that the real one lacks, so this one's may not be real."]}, "run_times": {"this_property": ["r²SCAN single point (8 atoms, 243 k-points, spin-polarised, light settings): 12 s on 4 vCPUs (Intel Xeon).", "r²SCAN single point with exchange couplings (8 atoms, 1,024 k-points, spin-polarised): 23 min on 8 vCPUs (Intel Xeon).", "UppASD, classical Heisenberg Monte Carlo temperature scan with the model's ground state (2 spins and 1,110 couplings per cell, supercells of some thousands of spins): 16 min on 2 vCPUs (AMD EPYC).", "Together these used 3.5 vCPU-hours."]}}